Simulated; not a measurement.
{"formula": "Sc5Ni2Au", "space_group": "I4/mcm", "property": "relaxed structure and formation energy", "method": {"name": "r²SCAN", "program": "our DFT code", "known_error": "On alloys and other crystals with few anions or none in our tests, it missed measured formation enthalpies by 0.05 eV per atom and volumes by 1.5% on average. Its competing phases and elements may have used any of our builds. Put on one zero, their energies agreed within 0.13 meV per atom in nine of ten, but about one magnetic run in fifty ended in another state."}, "notes": ["A learned potential took the relaxation's first steps, and DFT finished it. No distortion of lower symmetry was looked for, except any that an order of spins or orbitals brings, so the crystal may be unstable against one.", "The values with spin–orbit coupling rest on a further run, with no atom moved and the spins started along c. All the others leave it out. In our tests on six compounds, our DFT code and VASP differed by 0.01 eV per atom on average in the coupling's effect on the formation energy.", "The hull is built from a list of measured and predicted phases of these elements, in the same method. Most of those were relaxed by a learned potential and then loosely by DFT, which in a few left the potential's cell as it was.", "In our tests the cohesive energies of 22 transition metals missed by 0.4 eV per atom on average, and a compound carries its elements' errors in proportion.", "The states at the Fermi level are averaged over about 0.1 eV.", "A label such as Sc1 counts that element's sites, in the structure's order.", "The formation energy is relative to hcp Sc (ferromagnetic in r²SCAN, unlike the real metal; the moments lower that metal by about 40 meV per Sc atom), ferromagnetic fcc Ni and fcc Au.", "Our list of phases has no other structure of this formula, so none was compared."], "caution": "Some of these results are doubtful; see the notes after them.", "structure": {"cell": {"a": 7.139, "c": 11.95}, "sites": [["Sc", "4c", 0, 0, 0], ["Sc", "16l", 0.161, 0.661, 0.1391], ["Ni", "8h", 0.3713, 0.8713, 0], ["Au", "4a", 0, 0, 0.25]], "relaxed_in": "r²SCAN", "before_relaxation": {"source": "a calculated one from the Alexandria database", "space_group": "I4/mcm", "cell": {"a": 7.162, "c": 12.054}, "sites": [["Sc", "4c", 0, 0, 0], ["Sc", "16l", 0.1606, 0.6606, 0.1396], ["Ni", "8h", 0.3708, 0.8708, 0], ["Au", "4a", 0, 0, 0.25]]}}, "values": {"formation_energy_eV_per_atom": -0.487, "energy_above_hull_meV_per_atom": 24, "cohesive_energy_eV_per_atom": 4.6, "band_gap_eV": 0.0, "states_at_fermi_level_per_eV_per_atom": 0.91, "unenhanced_sommerfeld_coefficient_mJ_per_K2_per_mol_of_atoms": 2.15, "density_g_per_cm3": 5.88, "volume_Å3_per_atom": 19.03, "magnetic_order": "ferromagnetic", "kind_of_order_is_decided_in_this_method": true, "net_moment_μB_per_formula_unit": 0.82, "formation_energy_with_spin_orbit_eV_per_atom": -0.502, "band_gap_with_spin_orbit_eV": 0.0, "states_at_fermi_level_with_spin_orbit_per_eV_per_atom": 0.94, "dimensions_of_bonding": 3, "is_polar": false, "nearest_neighbours_Å": {"Ni–Ni": 2.6, "Sc–Ni": 2.66, "Sc–Au": 2.99}, "neighbours": {"Sc1": "4 Ni at 2.81 Å, 2 Au at 2.99 Å and 8 Sc at 3.15 Å", "Sc2": "3 Ni (2 at 2.66 and 1 at 2.70 Å), 2 Au at 2.99 Å and 7 Sc at 3.15 to 3.51 Å", "Ni": "1 Ni at 2.60 Å and 8 Sc (4 at 2.66, 2 at 2.70 and 2 at 2.81 Å)", "Au": "10 Sc at 2.99 Å"}, "lowest_mixture_of_other_formulas": [{"formula": "Sc2Au", "space_group": "Pnma", "share_of_atoms": 0.375, "formation_energy_eV_per_atom": -0.715, "structure_is_from": "the Materials Project"}, {"formula": "Sc2Ni", "space_group": "Pnma", "share_of_atoms": 0.375, "formation_energy_eV_per_atom": -0.337, "structure_is_by_analogy": true}, {"formula": "ScNi", "space_group": "Pm-3m", "share_of_atoms": 0.25, "formation_energy_eV_per_atom": -0.466, "structure_is_from": "the Materials Project"}], "energy_above_that_mixture_meV_per_atom": 24}, "notes_on_the_results": {"notes": ["DFT often gives a metal weak moments that the real one lacks, so this one's may not be real."]}, "run_times": {"relaxation_and_ground_state": ["The learned potential PET-OMat, first guess at the structure, which DFT may not use (16 atoms): 13 s on 4 vCPUs (AMD EPYC).", "Our DFT code, r²SCAN single point, 4 runs (16 atoms): from 12 s (5×5×5 k-mesh, light settings) to 40 s (5×5×5 k-mesh, spin-polarised, light settings) on 4 vCPUs (AMD EPYC), summing to 1.9 min.", "Our DFT code, r²SCAN single point, 10 runs: from 9 s (16 atoms, 8×8×8 k-mesh) to 6.7 min (32 atoms, 256 k-points, spin-polarised) on 16 vCPUs, summing to 15 min.", "Our DFT code, r²SCAN relaxation, 2 runs (16 atoms, 5 steps): 34 s (128 k-points, spin-polarised) and 44 s (8×8×8 k-mesh) on 16 vCPUs.", "Our DFT code, r²SCAN single point with band energies (16 atoms, 8×8×8 k-mesh, bands at 94 k-points, spin-polarised): 1.9 min on 16 vCPUs (Intel Xeon).", "Our DFT code, r²SCAN single point with density of states (16 atoms, 75 k-points, 600-point k-mesh for the density of states, spin-polarised): 24 s on 16 vCPUs (AMD EPYC).", "Our DFT code, r²SCAN+SOC single point with density of states (16 atoms, 75 k-points, 600-point k-mesh for the density of states): 92 s on 16 vCPUs (AMD EPYC).", "Together these used 5.5 vCPU-hours."]}}